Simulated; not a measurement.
{"formula": "Nb4MoS10", "space_group": "R3m", "property": "plasma frequency and Fermi velocity", "method": {"name": "r²SCAN+rVV10", "program": "The DFT code and BoltzTraP2 26.3.1", "known_error": "In our tests on 28 metals, its plasma frequencies missed the measured ones by 13% in the median and were mostly too high, most of all in the magnets Fe and FeSn, at 1.7 and 2.6 times the measured."}, "notes": ["BoltzTraP2 interpolated the bands from 595 irreducible k-points. The sums over the Fermi surface are at 300 K, without spin–orbit coupling. The plasma frequency is Drude's, unscreened. All electrons are taken to have one mean free path λ, which isn't calculated. Correlations that make electrons heavier are left out.", "These are the figures of the magnetic order that is given, and can change much with that order.", "The remaining notes are on the crystal's structure and ground state.", "r²SCAN+rVV10 can give a metal moments that are too large, or that the real one lacks, and can choose the wrong order."], "caution": "The crystal's structure or ground state is in some doubt; see the notes after the results.", "values": {"plasma_frequency_eV": 1.51, "rms_fermi_velocity_1e5_m_per_s": 1.81, "resistivity_times_mean_free_path_1e-16_ohm_m2": 50.5, "lowest_plasma_frequency_eV": 0.34, "highest_plasma_frequency_eV": 1.84, "resistivity_times_mean_free_path_along_best_axis_1e-16_ohm_m2": 34.2, "resistivity_times_mean_free_path_along_worst_axis_1e-16_ohm_m2": null, "spin_polarisation_of_current_percent": 21}, "structure": {"cell": {"a": 3.31, "c": 91.705}, "sites": [["Nb", "3a", 0, 0, 0], ["Nb", "3a", 0, 0, 0.2009], ["Nb", "3a", 0, 0, 0.4003], ["Nb", "3a", 0, 0, 0.8006], ["Mo", "3a", 0, 0, 0.6004], ["S", "3a", 0, 0, 0.1168], ["S", "3a", 0, 0, 0.1511], ["S", "3a", 0, 0, 0.3162], ["S", "3a", 0, 0, 0.3504], ["S", "3a", 0, 0, 0.5172], ["S", "3a", 0, 0, 0.5514], ["S", "3a", 0, 0, 0.7165], ["S", "3a", 0, 0, 0.7507], ["S", "3a", 0, 0, 0.9172], ["S", "3a", 0, 0, 0.9502]], "relaxed_in": "r²SCAN+rVV10", "starting_structure": "a calculated one, made by putting other elements into a structure from the Materials Project or the Crystallography Open Database and relaxing it with the learned potential PET-OMat"}, "ground_state": {"method": "r²SCAN+rVV10", "program": "dft", "energy_above_hull_meV_per_atom": 15, "magnetic_order": "ferromagnetic", "kind_of_order_is_decided_in_this_method": false}, "notes_on_the_results": {"notes": ["The plasma frequency is 1.84 eV in the ab plane and 0.34 along c, with a root mean square of 1.51.", "The resistivity times λ is 34.2 × 10⁻¹⁶ Ω m² in the ab plane and 1100 along c, with a harmonic mean of 50.5. A product of over 999 isn't given as a value, since it is only rough, and the k-mesh's noise can make it far too low.", "The mean plasma frequency is 1.18 eV for the majority spin and 0.95 eV for the minority spin, which add in squares. In these sums the two spins have 0.05 and 0.47 states per eV and atom, with root-mean-square velocities of 4.53 and 1.19 × 10⁵ m/s. With one relaxation time, the current's spin polarisation is 21%, in favour of the majority spin.", "The remaining notes are on the crystal's structure and ground state.", "The crystal's relaxation moved far from the starting structure.", "The magnetic order is undecided, since the lowest states are too close to rank with confidence."]}, "run_times": {"this_property": ["r²SCAN+rVV10 single point with band energies, 8 runs (15 atoms, 512 k-points, spin-polarised): from 29 s (bands at 40 k-points) to 1.7 min (bands at 320 k-points) on 16 vCPUs (AMD EPYC), summing to 9.4 min.", "BoltzTraP2, band interpolation and Boltzmann transport, 4 runs (15 atoms, 11 bands): from 2 s (40 irreducible k-points) to 4 s (595 irreducible k-points) on 4 vCPUs (AMD EPYC), summing to 12 s.", "Together these used 2.5 vCPU-hours."]}}